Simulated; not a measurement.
{"formula": "BaAlTaO5", "space_group": "C2/c", "property": "Seebeck coefficient against doping and temperature", "of": {"carriers": "holes"}, "method": {"name": "Boltzmann equation at a constant relaxation time, on HSE06's bands with spin–orbit coupling, as our own script fitted them to its levels and r²SCAN's", "program": "The DFT code and BoltzTraP2 26.3.1", "known_error": "In our only tests with gaps over 1 eV in r²SCAN, on three oxides and TiCoSb, whose gaps reach 2.2 eV, it fell short of all 14 measured coefficients, typically by a third."}, "notes": ["BoltzTraP2 interpolated the bands from 582 k-points that symmetry leaves distinct, and misses further points near the edges by about 1 meV.", "Each mass is that of one parabolic band with as many holes and the same conductivity or Seebeck coefficient.", "The values without an axis are for grains of all orientations side by side. In so low a symmetry the axes are the conductivity's principal ones, which are found anew at each doping and temperature.", "While one sign of carrier conducts, the coefficient depends on how the relaxation time changes with energy, and not on its length. The second set of values has scattering in proportion to the density of states, which in doped crystals missed measurements by more, nearly always falling short, and sometimes had the wrong sign.", "Doping only moves the Fermi level in the static crystal's bands, which is crude at 10²¹ per cm³. Phonon drag and polarons are left out, and whether the crystal can be so doped or so heated isn't calculated.", "The remaining notes are on the crystal's structure and ground state.", "In a wide-gap oxide of Ti, V, Nb, Ta, Mo or W, the gap in r²SCAN is typically 0 to 15% below the measured edge of absorption, by our tests."], "caution": "Some of these results are doubtful; see the notes after them.", "structure": {"cell": {"a": 7.047, "b": 9.353, "c": 7.521, "beta": 114.51}, "sites": [["Ba", "4e", 0, 0.3323, 0.25], ["Al", "4e", 0, 0.6897, 0.25], ["Ta", "4a", 0, 0, 0], ["O", "4e", 0, 0.056, 0.25], ["O", "8f", 0.0854, 0.1986, 0.6051], ["O", "8f", 0.2043, 0.4282, 0.8985]], "relaxed_in": "r²SCAN", "starting_structure": "a calculated one from the Alexandria database"}, "values": {"net_doping_per_cm3": [1e+18, 1e+19, 1e+20, 1e+21], "seebeck_coefficient_microvolt_per_K": {"300 K": [700, 502, 308, 133], "600 K": [779, 581, 383, 189], "900 K": [817, 618, 420, 223]}, "seebeck_coefficient_with_scattering_by_density_of_states_microvolt_per_K": {"300 K": [614, 416, 226, 78], "600 K": [720, 522, 326, 142], "900 K": [772, 574, 376, 184]}, "seebeck_coefficient_by_axis_microvolt_per_K": {"best conducting": {"300 K": [712, 514, 320, 139], "600 K": [784, 586, 388, 191], "900 K": [816, 618, 420, 221]}, "second": {"300 K": [677, 479, 285, 116], "600 K": [762, 564, 366, 175], "900 K": [824, 626, 428, 235]}, "third": {"300 K": [676, 478, 284, 118], "600 K": [773, 575, 378, 190], "900 K": [812, 614, 416, 222]}}, "conductivity_over_relaxation_time_1e18_per_ohm_m_s": {"300 K": [0.013, 0.13, 1.3, 12], "600 K": [0.01, 0.1, 1.0, 9.3], "900 K": [0.0078, 0.078, 0.77, 7.2]}, "conductivity_over_relaxation_time_by_axis_1e18_per_ohm_m_s": {"best conducting": {"300 K": [0.026, 0.26, 2.7, 26], "600 K": [0.022, 0.22, 2.2, 20], "900 K": [0.017, 0.17, 1.7, 16]}, "second": {"300 K": [0.0068, 0.067, 0.65, 5.3], "600 K": [0.0044, 0.044, 0.43, 3.8], "900 K": [0.0033, 0.033, 0.32, 3.0]}, "third": {"300 K": [0.0063, 0.063, 0.61, 4.8], "600 K": [0.0043, 0.043, 0.42, 3.7], "900 K": [0.0032, 0.032, 0.32, 2.9]}}, "fermi_level_below_the_valence_band_top_eV": {"300 K": [-0.14, -0.08, -0.02, 0.06], "600 K": [-0.35, -0.23, -0.11, 0.02], "900 K": [-0.58, -0.4, -0.22, -0.03]}, "conductivity_mass_in_electron_masses": {"300 K": [2.1, 2.1, 2.2, 2.3], "600 K": [2.8, 2.8, 2.8, 3.0], "900 K": [3.6, 3.6, 3.6, 3.9]}, "seebeck_mass_in_electron_masses": {"300 K": [5.0, 5.0, 5.0, 5.2], "600 K": [4.6, 4.6, 4.6, 4.4], "900 K": [4.1, 4.1, 4.1, 3.9]}, "highest_power_factor_over_relaxation_time_1e10_W_per_m_K2_s": {"300 K": 22, "600 K": 33, "900 K": 36}, "doping_at_that_power_factor_per_cm3": {"300 K": 7e+20, "600 K": 1e+21, "900 K": 1e+21}, "seebeck_coefficient_at_that_power_factor_microvolt_per_K": {"300 K": 155, "600 K": 189, "900 K": 223}, "gap_of_these_bands_eV": 5.2}, "ground_state": {"method": "r²SCAN", "program": "dft", "energy_above_hull_meV_per_atom": 39, "magnetic_order": "none"}, "notes_on_the_results": {"notes": ["The bands are r²SCAN's, corrected by a fit to HSE06's own levels at 40 k-points. Near the edges the fit misses a point that is left out of it by about 2 meV, on average.", "The bands have a gap of 5.20 eV, against a gap of 4.12 eV in r²SCAN with spin–orbit coupling.", "Within 0.3 eV of their top, the valence bands have maxima at a point near k = (0.47, 0, −0.13) (2 valleys), at the zone-boundary point k = (0, 1, 0) (one valley, 0.03 eV lower), at a point near k = (0.49, 0.07, −0.45) (2 valleys, 0.20 eV lower) and at a point near k = (0.15, 0.32, −0.12) (4 valleys, 0.28 eV lower). Here k is in the reciprocal axes of the conventional cell. Valleys with a barrier of under 15 meV between them count as one.", "The highest power factor is sought among the dopings of 10¹⁷ to 10²¹ per cm³ that give the coefficient the carriers' own sign, and leave the Fermi level within 0.5 eV of the gap. At 600 and 900 K it is still rising at one of those limits."]}, "run_times": {"this_property": ["r²SCAN+SOC single point with band energies, 10 runs (16 atoms, 45 k-points): from 8 s (bands at 10 k-points) to 1.9 min (bands at 98 k-points) on 16 vCPUs, summing to 6.7 min.", "Gaussian-process model of a hybrid's correction to the bands, 3 runs: 5 to 6 s each on 4 vCPUs (AMD EPYC), summing to 17 s.", "HSE06+SOC single point with band energies, 2 runs (16 atoms, 3×3×3 k-mesh, light settings): 72 s (bands at 18 k-points) and 74 s (bands at 12 k-points) on 16 vCPUs (AMD EPYC).", "BoltzTraP2, band interpolation and Boltzmann transport (16 atoms, 14 bands, 582 irreducible k-points): 8 s on 4 vCPUs (AMD EPYC).", "BoltzTraP2, band interpolation and search for valleys (16 atoms, 14 bands, 582 irreducible k-points): 5 s on 4 vCPUs (Intel Xeon).", "Together these used 2.5 vCPU-hours."]}}